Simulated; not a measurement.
{"formula": "Sc2Pd9In", "space_group": "P4/mmm", "property": "relaxed structure and formation energy", "method": {"name": "r²SCAN", "program": "dft", "known_error": "On alloys and other crystals with few anions or none in our tests, it missed measured formation enthalpies by 0.05 eV per atom and volumes by 1.5% on average. Its competing phases and elements may have used any of our builds. Put on one zero, their energies agreed within 0.13 meV per atom in nine of ten, but about one magnetic run in fifty ended in another state."}, "notes": ["A learned potential took the relaxation's first steps, and DFT finished it. No distortion of lower symmetry was looked for, except any that an order of spins or orbitals brings, so the crystal may be unstable against one.", "The hull is built from a list of measured and predicted phases of these elements, in the same method. Most of those were relaxed by a learned potential and then loosely by DFT, which in a few left the potential's cell as it was.", "In our tests the cohesive energies of 22 transition metals missed by 0.4 eV per atom on average, and a compound carries its elements' errors in proportion.", "The states at the Fermi level are averaged over about 0.1 eV.", "A label such as Pd1 counts that element's sites, in the structure's order.", "The formation energy is relative to hcp Sc (ferromagnetic in r²SCAN, unlike the real metal; the moments lower that metal by about 40 meV per Sc atom), fcc Pd (ferromagnetic in r²SCAN, unlike the real metal; the moments lower that metal by about 10 meV per Pd atom) and tetragonal In.", "Our list of phases has no other structure of this formula, so none was compared."], "values": {"formation_energy_eV_per_atom": -0.742, "energy_above_hull_meV_per_atom": 3, "cohesive_energy_eV_per_atom": 4.69, "band_gap_eV": 0.0, "states_at_fermi_level_per_eV_per_atom": 0.59, "unenhanced_sommerfeld_coefficient_mJ_per_K2_per_mol_of_atoms": 1.38, "density_g_per_cm3": 10.18, "volume_Å3_per_atom": 15.8, "magnetic_order": "none", "dimensions_of_bonding": 3, "is_polar": false, "nearest_neighbours_Å": {"Sc–Pd": 2.79, "Pd–Pd": 2.8, "Pd–In": 2.82}, "neighbours": {"Sc": "12 Pd (4 at 2.79 and 8 at 2.82 Å) [cuboctahedron]", "Pd1": "4 In at 2.82 Å and 8 Pd at 2.84 Å [cuboctahedron]", "Pd2": "8 Pd (4 at 2.80 and 4 at 2.82 Å) and 4 Sc at 2.82 Å [cuboctahedron]", "Pd3": "8 Pd (4 at 2.80 and 4 at 2.81 Å) and 4 Sc at 2.82 Å [cuboctahedron]", "Pd4": "2 Sc at 2.79 Å, 8 Pd (2 at 2.81, 4 at 2.82 and 2 at 2.84 Å) and 2 In at 2.84 Å [cuboctahedron]", "In": "12 Pd (4 at 2.82 and 8 at 2.84 Å) [cuboctahedron]"}, "shortest_distances_of_other_pairs_Å": {"Sc–Sc": 3.98, "In–In": 3.98, "Sc–In": 3.98}, "lowest_mixture_of_other_formulas": [{"formula": "ScPd3", "space_group": "Pm-3m", "share_of_atoms": 0.667, "formation_energy_eV_per_atom": -0.867, "structure_is_from": "the Materials Project"}, {"formula": "Pd3In", "space_group": "I4/mmm", "share_of_atoms": 0.333, "formation_energy_eV_per_atom": -0.503, "structure_is_from": "the Materials Project"}], "energy_above_that_mixture_meV_per_atom": 3}, "structure": {"cell": {"a": 3.981, "c": 11.961}, "sites": [["Sc", "2g", 0, 0, 0.333], ["Pd", "1c", 0.5, 0.5, 0], ["Pd", "2e", 0, 0.5, 0.5], ["Pd", "2h", 0.5, 0.5, 0.3351], ["Pd", "4i", 0, 0.5, 0.1692], ["In", "1a", 0, 0, 0]], "relaxed_in": "r²SCAN", "before_relaxation": {"source": "a calculated one from the Alexandria database", "space_group": "P4/mmm", "cell": {"a": 4.017, "c": 12.072}, "sites": [["Sc", "2g", 0, 0, 0.3323], ["Pd", "1c", 0.5, 0.5, 0], ["Pd", "2e", 0, 0.5, 0.5], ["Pd", "2h", 0.5, 0.5, 0.3352], ["Pd", "4i", 0, 0.5, 0.1694], ["In", "1a", 0, 0, 0]]}}, "notes_on_the_results": {"notes": ["The relaxed crystal is itself among the listed phases, one from Alexandria.", "No lower state came from starting with parallel spins."]}, "run_times": {"relaxation_and_ground_state": ["The learned potential PET-MAD, first guess at the structure, which DFT may not use (12 atoms): 15 s on 4 vCPUs (AMD EPYC).", "r²SCAN single point, 5 runs (12 atoms): from 6 s (243 k-points, light settings) to 13 s (486 k-points) on 4 vCPUs (AMD EPYC), summing to 54 s.", "r²SCAN relaxation (12 atoms, 196 k-points, 4 steps): 10 s on 16 vCPUs (AMD EPYC).", "r²SCAN single point with band energies (12 atoms, 256 k-points, bands at 126 k-points): 14 s on 16 vCPUs (AMD EPYC).", "Together these used 11 vCPU-minutes."]}}